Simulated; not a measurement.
{"formula": "CaGa2Ge", "space_group": "Pnma", "property": "Bader charges", "method": {"name": "r²SCAN, with Bader's analysis of the density", "program": "our DFT code", "known_error": "In our tests on over 100 crystals, our DFT code's and VASP's mean charges of an element differed by 0.01 e in the median, and by about 0.3 e at most, in perchlorates, where our DFT code's match a calculation with all the electrons."}, "notes": ["Sites are numbered by element in the order of the structure's list, and are given only where an element's atoms differ by 0.05 e or more.", "A Bader charge is not an oxidation state: in a salt it's usually smaller, and in an alloy it also counts how the atoms share the space.", "Our own script averages the atoms' charges, and gives any maximum of the density on a bond between two like atoms of a non-metal or metalloid to those atoms.", "Electrons between the atoms, as in an electride, count as an atom's unless the density has a maximum there."], "values": {"mean_charges_e": {"Ca": 1.39, "Ga": -0.38, "Ge": -0.63}, "charges_of_unlike_sites_e": {"Ga1": -0.21, "Ga2": -0.55}, "mean_basin_volumes_Å3": {"Ca": 14.9, "Ga": 22.7, "Ge": 24.6}}, "structure": {"cell": {"a": 7.235, "b": 4.315, "c": 10.873}, "sites": [["Ca", "4c", 0.1285, 0.25, 0.1378], ["Ga", "4c", 0.0393, 0.25, 0.6467], ["Ga", "4c", 0.1729, 0.25, 0.8567], ["Ge", "4c", 0.159, 0.25, 0.4265]], "relaxed_in": "r²SCAN", "starting_structure": "a calculated one from the Alexandria database"}, "ground_state": {"method": "r²SCAN", "program": "our DFT code", "energy_above_hull_meV_per_atom": 103, "magnetic_order": "none"}, "run_times": {"this_property": ["Our DFT code, r²SCAN single point with Bader charges (16 atoms, 270 k-points): 15 s on 16 vCPUs (AMD EPYC)."]}}